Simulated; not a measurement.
{"formula": "Rb3MoF7", "space_group": "Cm", "property": "a calculation that gave no result", "of": {"calculation": "magnetocrystalline anisotropy", "settings": {"functional": "r2SCAN", "self-consistent": false}}, "method": {"name": "magnetocrystalline anisotropy, for the crystal as relaxed in r²SCAN+U (U = 2.7 eV on Mo)", "program": "dft"}, "notes": ["The remaining notes are on the crystal's structure and ground state.", "The gap in r²SCAN+U may be too narrow, but a U on Mo or W can also open a gap in a crystal that is really a metal.", "r²SCAN+U can choose the wrong magnetic order, or give one to a crystal that really has none."], "caution": "The crystal's structure or ground state is in some doubt; see the notes after the results.", "structure": {"cell": {"a": 9.345, "b": 9.463, "c": 6.321, "beta": 134.06}, "sites": [["Rb", "2a", 0, 0, 0], ["Rb", "4b", 0.0379, 0.2588, 0.5596], ["Mo", "2a", 0.5183, 0, 1.0517], ["F", "2a", 0.2533, 0, 0.6224], ["F", "2a", 0.3569, 0, 0.1589], ["F", "2a", 0.6821, 0, 0.9479], ["F", "4b", 0.2233, 0.3766, 0.405], ["F", "4b", 0.447, 0.2044, 0.9232]], "relaxed_in": "r²SCAN+U (U = 2.7 eV on Mo)", "starting_structure": "a calculated one from the Alexandria database"}, "ground_state": {"method": "r²SCAN+U", "program": "dft", "energy_above_hull_meV_per_atom": 0, "magnetic_order": "ferromagnetic", "kind_of_order_is_decided_in_this_method": false}, "notes_on_the_results": {"notes": ["The anisotropy is not settled, since second variation couldn't be solved, and self-consistent runs alone aren't made for an order of so low a symmetry. The finest k-mesh has 48 points, with a smearing of 0.05 eV.", "The remaining notes are on the crystal's structure and ground state.", "The crystal's relaxation moved far from the starting structure.", "The magnetic order is undecided, since the lowest states are too close to rank with confidence.", "The gap depends on the order: in r²SCAN+U and on the same k-points, another state, with opposed spins and no net moment, has a gap that is 0.07 eV wider."]}, "run_times": {"this_calculation": ["r²SCAN single point with force-theorem magnetic anisotropy, stopped by an error (11 atoms, 48 k-points, spin-polarised): 37 s on 16 vCPUs (Intel Xeon).", "r²SCAN single point (11 atoms, 48 k-points, spin-polarised): 42 s on 4 vCPUs (Intel Xeon).", "pymatgen, Ewald sums of magnetic dipoles: 1 s on 4 vCPUs (Intel Xeon).", "Together these used 13 vCPU-minutes."]}}